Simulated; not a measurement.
{"formula": "Ag2Al2SeS3", "space_group": "C2", "property": "point defect", "of": {"defect": "V on Al's site"}, "method": {"name": "HSE06 supercell at one k-point, with the atoms held where r²SCAN left them after a search in PBEsol, and corrected for its size", "program": "VASP 6.6.1, with our DFT code for the band gap and the permittivities, and pydefect 0.10.1 for the correction", "known_error": "Twelve levels of V to Ni in five semiconductors, none an oxide or halide, lay 0.2 eV too near the valence band on average and up to 0.75."}, "notes": ["Charges from +2 to −2 were calculated, in a supercell of 48 atoms whose images lie 10.5 Å apart. There, at one mean-value k-point, away from Γ, VASP relaxed 25 defect structures with PBEsol, and then, with r²SCAN, the best at each charge that the defect held. A relaxation stops, often at its first step in the second functional, once it is predicted to gain under 4 meV more in the first or 8 meV in the second, and that gain is counted. One that runs out of steps may have up to 50 meV left. The size correction (after Kumagai and Oba) uses a static permittivity of 7.7 to 8.0 by axis.", "Where V has a partly filled d or f shell, its levels are less sure, since its structures and spins are r²SCAN's, and a hybrid too can misplace such a shell.", "Only the nearest neighbours are listed, so longer bonds may be left out.", "The remaining notes are on the crystal's structure and ground state.", "r²SCAN puts Cu's and Ag's filled d levels too high, so such a compound's gap is typically 0.6 to 1.1 eV too narrow, and can close."], "caution": "Some of these results are doubtful; see the notes after them.", "values": {"host_band_gap_eV": 2.91, "stable_charges": [1, 0, -1], "transition_levels": [{"charges": "+1/0", "above_valence_band_eV": 0.38, "below_conduction_band_eV": 2.53}, {"charges": "0/-1", "above_valence_band_eV": 2.37, "below_conduction_band_eV": 0.55}]}, "structure": {"cell": {"a": 11.923, "b": 5.751, "c": 5.847, "beta": 118.53}, "sites": [["Ag", "4c", 0.1339, 0, 0.871], ["Al", "4c", 0.127, 0.5177, 0.3822], ["Se", "2a", 0, 0.2957, 0], ["S", "2b", 0, 0.7198, 0.5], ["S", "4c", 0.2508, 0.267, 0.7026]], "relaxed_in": "r²SCAN", "starting_structure": "a calculated one from the Open Quantum Materials Database"}, "ground_state": {"method": "r²SCAN", "program": "our DFT code", "energy_above_hull_meV_per_atom": 3, "magnetic_order": "none"}, "notes_on_the_results": {"notes": ["VASP then ran HSE06 on four of the defect's structures and on the perfect cell, with the atoms held. Those are the states that were stable in r²SCAN or might become so, and the hybrid hasn't tested any other charge. The valence-band top is the perfect cell's highest level, moved by r²SCAN's step from its k-point to the true top, and the gap of 2.9 eV is HSE06's by our DFT code.", "As the Fermi level rises through the gap, the defect's charge goes from +1 to 0, then −1. (+1/0) lies 0.38 eV above the valence-band top and 2.53 eV below the conduction-band bottom. (0/−1) lies 2.37 eV above the valence-band top and 0.55 eV below the conduction-band bottom.", "Counting from the valence-band top, the study from r²SCAN's energies, in the same gap, has (+2/+1) at 0.18 eV; (+1/0) at 0.89 eV; (0/−1) at 2.58 eV.", "At a charge of +1, with one unpaired electron and 79% of the atoms' spin on one V, it has 3 S at 2.26 Å and 1 Se at 2.38 Å, where Al had 3 S at 2.26 Å and 1 Se at 2.38 Å. At a charge of 0, with two unpaired electrons and 93% of the atoms' spin on one V, it has 3 S at 2.32 Å and 1 Se at 2.45 Å, where Al had 3 S at 2.26 Å and 1 Se at 2.38 Å. At a charge of −1, with three unpaired electrons and 95% of the atoms' spin on one V, it has 3 S at 2.40 Å and 1 Se at 2.53 Å, where Al had 3 S at 2.26 Å and 1 Se at 2.38 Å.", "HSE06 often makes so wide a gap too narrow, by a few tenths of an eV or, in the widest, by over 2 eV, so levels may lie further from one edge or both than is given, and one just inside the true gap may be missed."]}, "run_times": {"this_property": ["Our DFT code, r²SCAN single point (8 atoms, 60 k-points): 9 s on 4 vCPUs (AMD EPYC).", "Our DFT code, HSE06 single point with band energies (8 atoms, 60 k-points, bands at 3 k-points): 57 s on 16 vCPUs (AMD EPYC).", "Our DFT code, r²SCAN single point with band energies (8 atoms, 5×5×5 k-mesh, bands at 4 k-points): 13 s on 4 vCPUs (AMD EPYC).", "Our DFT code, r²SCAN DFPT Γ-point phonons, permittivity and Born charges with their ground state (8 atoms, 96 k-points, further k-points of its own for the field's response): 37 s on 16 vCPUs (AMD EPYC).", "pydefect, finite-size charge corrections, 25 runs: 2 s each on 4 vCPUs, summing to 50 s.", "Its runs, timed or not, include those on the perfect crystal, and the semilocal search for the defect's structures."]}}